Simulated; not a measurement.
{"formula": "Mg2Ga5", "space_group": "C2/m", "property": "electric field gradients and quadrupole couplings", "method": {"name": "r²SCAN", "program": "dft", "known_error": "In our tests on 74 crystals, 83 quadrupole couplings of various elements lay typically 10% from the measured ones, and within 25% four times in five, though small ones can be far off."}, "notes": ["The gradients are for atoms at rest. Vzz is the tensor's principal value of largest size. A coupling is the size of eQVzz/h, for the isotope's tabulated quadrupole moment Q (Stone, IAEA, INDC(NDS)-0833, 2021). A site's number counts its element's sites in the structure's order."], "caution": "Some of these results are doubtful; see the notes after them.", "values": {"sites": {"Mg": {"Vzz_1e21_V_per_m2": -0.16, "asymmetry": 0.62, "isotope": "25Mg", "quadrupole_coupling_size_MHz": 0.76, "highest_NQR_line_MHz": 0.214}, "Ga1": {"Vzz_1e21_V_per_m2": 4.49, "asymmetry": 0.23, "Vzz_axis": "at 89° to its shortest bond (to Mg)", "isotope": "69Ga", "quadrupole_coupling_size_MHz": 18.6, "highest_NQR_line_MHz": 9.36}, "Ga2": {"Vzz_1e21_V_per_m2": 2.39, "asymmetry": 0.46, "Vzz_axis": "at 74° to its shortest bond (to Ga)", "isotope": "69Ga", "quadrupole_coupling_size_MHz": 9.86, "highest_NQR_line_MHz": 5.1}, "Ga3": {"Vzz_1e21_V_per_m2": 1.53, "asymmetry": 0.66, "Vzz_axis": "at 46° to its shortest bond (to Ga)", "isotope": "69Ga", "quadrupole_coupling_size_MHz": 6.35, "highest_NQR_line_MHz": 3.4}}}, "structure": {"cell": {"a": 9.497, "b": 4.051, "c": 6.614, "beta": 96.43}, "sites": [["Mg", "4i", 0.4253, 0, 0.2777], ["Ga", "2a", 0, 0, 0], ["Ga", "4i", 0.1437, 0, 0.4242], ["Ga", "4i", 0.2882, 0, 0.8504]], "relaxed_in": "r²SCAN", "starting_structure": "a calculated one from the Alexandria database"}, "ground_state": {"method": "r²SCAN", "program": "dft", "energy_above_hull_meV_per_atom": 103, "magnetic_order": "none"}, "notes_on_the_results": {"notes": ["By Löwdin's projections, Ga1's p orbital along the axis of Vzz holds 0.59 electrons, and the two across it 0.80 each on average; Ga2's p orbital along the axis of Vzz holds 0.69 electrons, and the two across it 0.80 each on average; Ga3's p orbital along the axis of Vzz holds 0.68 electrons, and the two across it 0.75 each on average. These counts move charge from anions to cations, so they compare only between sites with like neighbours, and to about 0.03 electron. In our tests such counts followed large changes of a gradient, but not always those of about 10%.", "At Mg, a coarser mesh of k-points may change the gradient by up to a quarter, or by 0.04 × 10²¹ V/m² where it is small.", "The remaining notes are on the crystal's structure and ground state.", "Started from a learned potential's guess instead, DFT relaxes the crystal into another form, with space group C2/m and 18.40 Å³ per atom, which is 22 meV per atom lower.", "The crystal lies 103 meV per atom above another structure of this formula, one from the Materials Project in space group I4/mmm."]}, "run_times": {"this_property": ["r²SCAN single point with electric field gradients, 2 runs (7 atoms): 12 s (1,600 k-points) and 22 s (3,200 k-points) on 16 vCPUs (AMD EPYC).", "r²SCAN single point (7 atoms, 768 k-points): 8 s on 16 vCPUs (AMD EPYC).", "Together these used 11 vCPU-minutes."]}}